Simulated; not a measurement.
{"formula": "Cu2CdSiTe2S2", "space_group": "C2", "property": "Seebeck coefficient against doping and temperature", "of": {"carriers": "electrons"}, "method": {"name": "Boltzmann equation at a constant relaxation time, on r²SCAN's bands with spin–orbit coupling", "program": "The DFT code and BoltzTraP2 26.3.1", "known_error": "In our tests on 18 doped crystals with gaps under 1 eV in r²SCAN, it missed 76 measured coefficients by 24 μV/K in the median, and nine in ten by under 100."}, "notes": ["BoltzTraP2 interpolated the bands from 313 k-points that symmetry leaves distinct, and misses further points near the edges by about 2 meV.", "Each mass is that of one parabolic band with as many electrons and the same conductivity or Seebeck coefficient. Those are of the electrons alone, and count the undoped crystal's own among them.", "The values without an axis are for grains of all orientations side by side. In so low a symmetry the axes are the conductivity's principal ones, which are found anew at each doping and temperature.", "While one sign of carrier conducts, the coefficient depends on how the relaxation time changes with energy, and not on its length. The second set of values has scattering in proportion to the density of states, which in doped crystals missed measurements by more, nearly always falling short, and sometimes had the wrong sign.", "Doping only moves the Fermi level in the static crystal's bands, which is crude at 10²¹ per cm³. Phonon drag and polarons are left out, and whether the crystal can be so doped or so heated isn't calculated.", "The remaining notes are on the crystal's structure and ground state.", "r²SCAN puts Cu's and Ag's filled d levels too high, so such a compound's gap is typically 0.6 to 1.1 eV too narrow, and can close."], "caution": "Some of these results are doubtful; see the notes after them.", "structure": {"cell": {"a": 12.281, "b": 5.805, "c": 5.792, "beta": 115.89}, "sites": [["Cu", "4c", 0.25, 0, 0.3014], ["Cd", "2a", 0, 0.4802, 0], ["Si", "2b", 0, 0.0436, 0.5], ["Te", "4c", 0.1387, 0.7884, 0.8628], ["S", "4c", 0.126, 0.2372, 0.4034]], "relaxed_in": "r²SCAN", "starting_structure": "a calculated one from the Open Quantum Materials Database"}, "values": {"net_doping_per_cm3": [1e+18, 1e+19, 1e+20, 1e+21], "seebeck_coefficient_microvolt_per_K": {"300 K": [-258, -99, -61, null], "600 K": [-364, -189, -110, null], "900 K": [-454, -276, -158, null]}, "seebeck_coefficient_with_scattering_by_density_of_states_microvolt_per_K": {"300 K": [-204, -56, 21, null], "600 K": [-289, -109, 11, null], "900 K": [-349, -161, -18, null]}, "seebeck_coefficient_by_axis_microvolt_per_K": {"best conducting": {"300 K": [-259, -100, -63, null], "600 K": [-367, -192, -114, null], "900 K": [-459, -281, -163, null]}, "second": {"300 K": [-256, -97, -65, null], "600 K": [-362, -188, -118, null], "900 K": [-458, -283, -167, null]}, "third": {"300 K": [-259, -100, -52, null], "600 K": [-364, -186, -97, null], "900 K": [-445, -262, -138, null]}}, "conductivity_over_relaxation_time_1e18_per_ohm_m_s": {"300 K": [0.17, 1.5, 9.8, null], "600 K": [0.14, 1.3, 9.3, null], "900 K": [0.12, 1.1, 8.6, null]}, "conductivity_over_relaxation_time_by_axis_1e18_per_ohm_m_s": {"best conducting": {"300 K": [0.17, 1.6, 11, null], "600 K": [0.15, 1.4, 10, null], "900 K": [0.13, 1.2, 9.6, null]}, "second": {"300 K": [0.17, 1.5, 10, null], "600 K": [0.15, 1.4, 9.9, null], "900 K": [0.12, 1.2, 9.3, null]}, "third": {"300 K": [0.15, 1.4, 8.2, null], "600 K": [0.13, 1.2, 7.7, null], "900 K": [0.11, 0.98, 6.9, null]}}, "undoped_seebeck_coefficient_microvolt_per_K": {"600 K": -472, "900 K": -351}, "undoped_seebeck_coefficient_with_scattering_by_density_of_states_microvolt_per_K": {"600 K": -777, "900 K": -518}, "undoped_seebeck_coefficient_by_axis_microvolt_per_K": {"best conducting": {"600 K": -315, "900 K": -336}, "second": {"600 K": -481, "900 K": -296}, "third": {"600 K": -685, "900 K": -440}}, "undoped_conductivity_over_relaxation_time_1e18_per_ohm_m_s": {"600 K": 0.00035, "900 K": 0.016}, "undoped_conductivity_over_relaxation_time_by_axis_1e18_per_ohm_m_s": {"best conducting": {"600 K": 0.0004, "900 K": 0.017}, "second": {"600 K": 0.00037, "900 K": 0.017}, "third": {"600 K": 0.00028, "900 K": 0.013}}, "undoped_carriers_of_each_sign_per_cm3": {"600 K": 1900000000000000.0, "900 K": 1.1e+17}, "fermi_level_above_the_conduction_band_bottom_eV": {"300 K": [-0.01, 0.09, 0.31, null], "600 K": [-0.08, 0.06, 0.28, null], "900 K": [-0.19, 0.0, 0.24, null]}, "conductivity_mass_in_electron_masses": {"300 K": [0.17, 0.19, 0.29, null], "600 K": [0.2, 0.21, 0.3, null], "900 K": [0.24, 0.25, 0.33, null]}, "seebeck_mass_in_electron_masses": {"300 K": [0.16, 0.16, 0.44, null], "600 K": [0.18, 0.2, 0.44, null], "900 K": [0.26, 0.28, 0.47, null]}, "highest_power_factor_over_relaxation_time_1e10_W_per_m_K2_s": {"300 K": 4.3, "600 K": 15, "900 K": 29}, "doping_at_that_power_factor_per_cm3": {"300 K": 2e+20, "600 K": 3e+20, "900 K": 5e+20}, "seebeck_coefficient_at_that_power_factor_microvolt_per_K": {"300 K": -50, "600 K": -79, "900 K": -97}, "with_a_coefficient_of_at_least_100_microvolt_per_K": {"highest_power_factor_over_relaxation_time_1e10_W_per_m_K2_s": {"300 K": 1.5, "600 K": 13, "900 K": 29}, "doping_at_that_power_factor_per_cm3": {"300 K": 5e+18, "600 K": 2e+20, "900 K": 4e+20}, "seebeck_coefficient_at_that_power_factor_microvolt_per_K": {"300 K": -134, "600 K": -101, "900 K": -101}}, "gap_of_these_bands_eV": 0.94}, "ground_state": {"method": "r²SCAN", "program": "dft", "energy_above_hull_meV_per_atom": 58, "magnetic_order": "none"}, "notes_on_the_results": {"notes": ["The bands have a gap of 0.94 eV, against a gap of 0.98 eV without spin–orbit coupling.", "Within 0.3 eV of their bottom, the conduction bands have minima at Γ (one valley) and at the zone-boundary point k = (0.5, 0.5, −0.5) (2 valleys, 0.27 eV higher). Here k is in the reciprocal axes of the conventional cell. Valleys with a barrier of under 15 meV between them count as one.", "The undoped values hang on the gap, and the coefficient above all on the assumption that electrons and holes have the same relaxation time. At 600 K they hold only for a perfect crystal, since a real one's defects can outnumber so few carriers. At 300 K the gap is too wide for the sums to give them.", "A null Seebeck coefficient at one doping is where the Fermi level would lie over 0.5 eV beyond the gap, which wasn't calculated.", "The highest power factor is sought among the dopings of 10¹⁷ to 10²¹ per cm³ that give the coefficient the carriers' own sign, and leave the Fermi level within 0.5 eV of the gap. At 300, 600 and 900 K its coefficient is under 100 μV/K in size, so the carriers' own conduction of heat would leave a poor thermoelectric."]}, "run_times": {"this_property": ["r²SCAN+SOC single point with band energies, 4 runs (8 atoms, 120 k-points): from 14 s (bands at 5 k-points) to 47 s (bands at 137 k-points) on 16 vCPUs (AMD EPYC), summing to 2.1 min.", "BoltzTraP2, band interpolation and Boltzmann transport (8 atoms, 12 bands, 313 irreducible k-points): 20 s on 4 vCPUs (Intel Xeon).", "BoltzTraP2, band interpolation and search for valleys (8 atoms, 12 bands, 313 irreducible k-points): 18 s on 4 vCPUs (Intel Xeon).", "Together these used 37 vCPU-minutes."]}}